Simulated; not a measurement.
{"formula": "Y3Sc3NiTe2", "space_group": "P-62m", "property": "orbital make-up of the electronic states", "method": {"name": "r²SCAN, with Löwdin's projections of the states", "program": "our DFT code", "known_error": "In our tests on 61 crystals, our DFT code and VASP agreed within 0.05 eV on a centre and 1 point on a share nine times in ten, but another choice of orbitals often changes a share by 10 to 60% of itself, and typically moves a centre by 0.1 eV, or by 0.3 for an early metal's d and 0.7 for a metal's p."}, "notes": ["Our DFT code projects the states on free atoms' orbitals, made orthogonal by Löwdin's method, and our own script averages over energy, so counts and shares are approximate.", "A shell's centre is the mean energy of the middle 80% of its filled states, over all its element's atoms, and its marks are the means around their 10% and 90% points. Its count includes its share of the bonds, so a formally empty shell has one too.", "Energies are from the Fermi level, and states are counted down to −12 eV, or −17 for Y 4d, Sc 3d, Te 5s and Te 5p. A shell may have gaps between its marks, so its centre is a mean and needn't be a level. Weight in a distant band can pull a mark far out, and the centre too.", "Densities of states are of both spins, and are converged to about 5%, except beside narrow peaks and in dips. Those at the Fermi level are averaged over about 0.1 eV, so beside a steep edge they take in its tail.", "The rest of the states lies in shells that aren't named, such as most elements' outer s, or in no orbital, as between the atoms. Most metals' empty p shells aren't projected on, so their neighbours' counts and shares take in part of that weight.", "The d shells of Y and Sc are wide enough to take in part of the neighbours' states, so their weight in the filled states and at the Fermi level can be too high.", "These states are calculated without spin–orbit coupling, which would split Te 5p."], "caution": "The crystal's structure or ground state is in some doubt; see the notes after the results.", "values": {"filled_shells": {"Y 4d": {"electrons_per_atom": 2.4, "centre_eV": -1.93, "lower_mark_eV": -6.4, "upper_mark_eV": -0.2}, "Sc 3d": {"electrons_per_atom": 1.8, "centre_eV": -1.28, "lower_mark_eV": -3.8, "upper_mark_eV": -0.1}, "Ni 3d": {"electrons_per_atom": 8.8, "centre_eV": -2.24, "lower_mark_eV": -2.5, "upper_mark_eV": -1.5}, "Te 5s": {"electrons_per_atom": 1.6, "centre_eV": -12.76, "lower_mark_eV": -13.1, "upper_mark_eV": -11.9}, "Te 5p": {"electrons_per_atom": 4.5, "centre_eV": -4.58, "lower_mark_eV": -5.6, "upper_mark_eV": -2.9}}, "states_at_the_fermi_level_per_eV_per_atom": 1.05, "mean_states_per_eV_per_atom_in_ranges_from_the_fermi_level": {"−1.5 to 0 eV": 0.76, "−0.3 to 0 eV": 1.0, "0 to 0.3 eV": 1.09, "0 to 1.5 eV": 0.93}, "shares_at_the_fermi_level_percent": {"Sc 3d": 47, "Y 4d": 32, "Ni 3d": 7, "Te 5p": 1, "the rest": 12}, "states_at_the_fermi_level_per_eV_per_atom_of_its_element": {"Y 4d": 1.01, "Sc 3d": 1.49, "Ni 3d": 0.65, "Te 5s": 0.006, "Te 5p": 0.059}}, "structure": {"cell": {"a": 7.972, "c": 3.969}, "sites": [["Y", "3f", 0.3905, 0, 0], ["Sc", "3g", 0.7726, 0, 0.5], ["Ni", "1a", 0, 0, 0], ["Te", "2d", "1/3", "2/3", 0.5]], "relaxed_in": "r²SCAN", "starting_structure": "a calculated one from the Open Quantum Materials Database"}, "ground_state": {"method": "r²SCAN", "program": "our DFT code", "energy_above_hull_meV_per_atom": 10, "magnetic_order": "ferromagnetic", "kind_of_order_is_decided_in_this_method": false}, "notes_on_the_results": {"notes": ["Within 1.5 eV of the Fermi level the density of states, per eV and atom and averaged over about 0.1 eV, is highest (1.23) at +1.15 eV. Within 1.5 eV of the Fermi level it is lowest (0.48) at −1.35 eV.", "The remaining notes are on the crystal's structure and ground state.", "The magnetic order is undecided, since the lowest states are too close to rank with confidence. DFT often gives a metal weak moments that the real one lacks, so this one's may not be real."]}, "run_times": {"this_property": ["Our DFT code, r²SCAN single point with density of states, 2 runs (9 atoms, 1,700-point k-mesh for the density of states, spin-polarised): 73 s (225 k-points) and 1.9 min (896 k-points) on 16 vCPUs (AMD EPYC)."]}}